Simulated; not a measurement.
{"film": "amorphous In–Ga–Zn oxide (In:Ga:Zn = 4:2:3)", "defect": "one H in an oxygen vacancy", "method": "Plane-wave PAW DFT in VASP 6.6.1, with the potentials In_d, Ga_d_GW, Zn, O and H, at 450 eV, in a periodic amorphous cell of about 72 metal atoms, made self-consistent at the one k-point (¼, ¼, ¼). Each run begins with a rough one in PBEsol, which in a charged cell gives a BRMIX warning, as it starts from neutral atoms. Every run is a single point at a structure that r²SCAN relaxed in our DFT code, in a cell that a learned potential had quenched. A defect's structure is a minimum from a search about one site. It needn't be the lowest there, nor its charge the stable one. The cell has one defect for about 100 O, and a uniform background cancels any charge. Its O are matched to the perfect film's by the least movement, which also names any vacant site, and a distance from the defect is from the nearest of that site and its H. r²SCAN and LAK are meta-GGAs, and HSE06 is a screened hybrid. A hyperfine coupling, as ESR or ENDOR sees it, is between the cell's one unpaired electron and a nucleus, with the atoms at rest, scalar relativity and no spin–orbit coupling. It has an isotropic (Fermi contact) part and a dipolar one, and its principal values include both. The core's polarisation is included for O, and left out for the metals. The nuclear g-factors are 5.586 for ¹H, −0.758 for ¹⁷O, 1.231 for ¹¹⁵In, 1.344 for ⁶⁹Ga and 0.350 for ⁶⁷Zn, from PySCF's table. An atom's spin is that within its own sphere, so the atoms' spins add up to less than one, and H's small sphere holds only about 37% of a neutral H atom's. The spread is the share of the atoms over which the spin lies, by the participation ratio of their spins' sizes. The pattern's standard deviation is that in field of all the ESR lines together, resolved splittings included, from the couplings of all the cell's In, Ga and H, taken as those isotopes, over all directions, at a g of 2 and in a much greater field. It isn't one line's width, and where one nucleus gives most of it, ESR may see separate lines. In, Ga and Zn count as bonded to O within 2.65, 2.35 and 2.5 Å, and to H within 2.45, 2.2 and 2.25, and H to O within 1.3. Sites with no such form, which can be most of them, give no value. Two sites that lead to one form count once, and a quantity is over those that have it in all its methods.", "film's_making": "The film is modelled by 6 cubic, periodic and stoichiometric cells of 168 atoms, with no surface and no hydrogen of their own. A learned potential cooled each from a melt, at 10 K/ps from 1,900 to 700 K, at no pressure. 2 more of this film's cells were dropped for beginning to crystallise. r²SCAN relaxed the cells to zero pressure, though a cube keeps a shear stress of about 1 GPa, and aged them: it put a vacancy (neutral, and +2) or a proton at each O, or a hydride beside each metal atom, relaxed, undid that and relaxed again, and kept any form that was over 0.04 eV lower with no O–O or metal–metal bond. A wider search can still find lower ones. A sputtered or ALD film isn't made so, and its structure may differ.", "known_errors": "Such a form is almost never the stable one, and many sites have none. Of about 2,100, 99% lay over the mean of the two neighbouring charges in HSE06, and a neutral H atom by 1.7 to 3.2 eV. In eight small radicals in r²SCAN, each element's largest principal values were on average within 3% of those of PySCF with all electrons. In another, whose spin lies in a p orbital of O, r²SCAN's isotropic part there was 50% too large, and HSE06's 4%. At a Zn with spin in its d shell, the core's term that is left out can exceed the isotropic coupling. In six defects' cells in r²SCAN, four k-points moved the largest isotropic coupling by at most 3%, though in three the gap closed, so a larger cell, which wasn't tried, might not hold the electron so. LAK's and HSE06's values are at r²SCAN's structure, and would differ at their own. No second code has repeated a film.", "lab_check": "Against the largest principal values at ten nuclei, of interstitial Zn in ZnSe, H in CaF₂, muonium in MgO and the radicals ZnH, GaO and InO, HSE06's median miss was 5%, with eight within 30%, which passes our bars of 15% and three quarters. r²SCAN's was 5%, and LAK's 6%. But the only Ga and In among them, in GaO and InO, were 46 and 68% too small in HSE06, 30 and 44% in r²SCAN, and 10 and 12% in LAK. We found no measured coupling of a vacancy, or in a film.", "summary_of": "Hyperfine couplings", "density_g/cm³": 6.04, "cells": 5, "the standard deviation of the whole ESR pattern at charge 0 (with one electron trapped on metals), in mT": {"values": 12, "how_many_of_those_are_of_a_form_that": {"is shallow in r²SCAN, and may ionise in a larger cell": 9, "is a separate and much higher structure": 3, "lies over another that a wider search found at its site": 3}, "mean": {"r²SCAN": 298.1, "LAK": 312.5, "HSE06": 318.6}, "standard_deviation": {"r²SCAN": 200.0, "LAK": 215.6, "HSE06": 214.7}, "least": {"r²SCAN": 42.1, "LAK": 31.6, "HSE06": 47.4}, "most": {"r²SCAN": 680.9, "LAK": 722.1, "HSE06": 706.0}}, "¹H's isotropic coupling at an H that isn't a hydroxyl's at charge 0 (with one electron trapped on metals), in MHz": {"values": 12, "how_many_of_those_are_of_a_form_that": {"is shallow in r²SCAN, and may ionise in a larger cell": 9, "is a separate and much higher structure": 3, "lies over another that a wider search found at its site": 3}, "mean": {"r²SCAN": 110, "LAK": 102, "HSE06": 101}, "standard_deviation": {"r²SCAN": 102, "LAK": 94, "HSE06": 99}, "least": {"r²SCAN": 7, "LAK": 5, "HSE06": 6}, "most": {"r²SCAN": 383, "LAK": 355, "HSE06": 370}}, "¹¹⁵In's isotropic coupling at the metal with the most spin at charge 0 (with one electron trapped on metals), in MHz": {"values": 8, "how_many_of_those_are_of_a_form_that": {"is shallow in r²SCAN, and may ionise in a larger cell": 5, "is a separate and much higher structure": 1, "lies over another that a wider search found at its site": 3}, "mean": {"r²SCAN": 3849, "LAK": 4058, "HSE06": 4129}, "standard_deviation": {"r²SCAN": 1595, "LAK": 1752, "HSE06": 1702}, "most": {"r²SCAN": 6630, "LAK": 7033, "HSE06": 6876}, "mean_by_the_atom's_neighbours,_or_for_a_hydroxyl's_H_by_its_O's": {"3 O (3 values)": {"r²SCAN": 4882, "LAK": 5181, "HSE06": 5121}, "4 O (3 values)": {"r²SCAN": 3673, "LAK": 3851, "HSE06": 4053}}}}